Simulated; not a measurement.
{"formula": "HoAuIn", "space_group": "P-62m", "property": "optical response and colour of a metal", "method": {"name": "r²SCAN", "program": "our DFT code", "known_error": "In our tests on 21 metals, its reflectance near 633 nm missed the measured one by 4 percentage points in the median, but by 19 to 28 in copper, TiN and AuAl₂, and in an earlier test by 38 in VN."}, "notes": ["The spectrum is that of independent particles, without local fields or spin–orbit coupling. The free electrons' damping isn't calculated, but taken as 0.1 eV. The transitions between bands are smeared by 0.1 eV, and their lifetimes, which would smooth peaks and dips, are left out.", "A reflectance is a flat surface's at normal incidence, and the colour is that of its mirror reflection in daylight. They and ε are means over polarisations. The film is free-standing and has that mean ε, and the sunlight is AM1.5G. The sphere is far smaller than the wavelength, and a value for a range is a mean over photon energy. The dip is the lowest clear local minimum from 390 to 750 nm, and its place is only rough.", "r²SCAN puts the filled d bands of Au too high, so any transitions from them begin too low, in a true metal by some tenths of an eV. The 4f electrons of Ho are held in the core, so every transition from or to them is missing.", "The lowest plasmon is taken as the first energy at which ε₁ rises through zero with an ε₂ under 2, or under 5 if that zero is sharp. The strongest peak of energy loss can lie far higher. Over 8 eV ε₁ often grazes zero, so the plasmon can be many eV wide, and another zero could have counted. Its energy hasn't been tested against measurement.", "The remaining notes are on the crystal's structure and ground state.", "Ho is calculated as trivalent, with its 4f electrons held in the core, so their moment and levels are left out. Its PAW file is pslibrary's, regenerated with an added f projector that was set by agreement with VASP.", "The ground state's values with spin–orbit coupling are our DFT code's without it, plus the changes that VASP finds in r²SCAN, since our DFT code can't add it with our PAW files that hold 4f electrons in the core."], "caution": "The crystal's structure or ground state is in some doubt; see the notes after the results.", "values": {"unscreened_plasma_energy_of_free_electrons_eV": 3.47, "least_unscreened_plasma_energy_over_polarisations_eV": 1.75, "polarisation_of_plasmon_and_onset": "along c", "lowest_plasmon_eV": 12.66, "interband_onset_eV": null, "reflectance_percent": {"450 nm": 47, "550 nm": 60, "633 nm": 55, "650 nm": 57}, "permittivity_at_633_nm": {"ε1": 0.82, "ε2": 20}, "dip_in_reflectance": {"wavelength_nm": 490, "reflectance_percent": 45}, "interband_ε2": {"0.5 eV": 11, "0.75 eV": 9.1, "1 eV": 30, "1.25 eV": 44, "1.5 eV": 38, "2 eV": 20, "3 eV": 17, "5 eV": 5.6}, "colour_CIELAB": {"L*": 80, "a*": -2, "b*": 9, "C*": 9}, "sunlight_absorbed_by_an_opaque_piece_percent": 42, "daylight_through_a_10_nm_film_percent": 23, "width_of_hyperbolic_range_eV": 0.31, "absorption_of_a_small_sphere_in_water_um2_per_um3": {"400 to 700 nm": 15, "700 to 1350 nm": 3.5}, "mean_interband_ε2_from_800_to_2500_nm": 27}, "structure": {"cell": {"a": 7.719, "c": 3.901}, "sites": [["Ho", "3f", 0.403, 0, 0], ["Au", "1a", 0, 0, 0], ["Au", "2d", "1/3", "2/3", 0.5], ["In", "3g", 0.7371, 0, 0.5]], "relaxed_in": "r²SCAN", "starting_structure": "a measured one from the Crystallography Open Database"}, "ground_state": {"method": "r²SCAN", "program": "our DFT code", "energy_above_hull_meV_per_atom": 0, "magnetic_order_without_4f_moments": "none"}, "notes_on_the_results": {"notes": ["The free electrons' plasma energy is 3.47 eV (1.7 across c and 5.5 along c). The plasmon is given for light polarised along c, where the crystal conducts best. That polarisation's ε₁ first rises through zero at 0.87 eV, but with an ε₂ of 13 that is too damped to count as a plasmon. The lowest zero that is sharp, or has little loss, is the plasmon at 12.66 eV.", "Up to 8 eV, the mean ε₂ of the transitions between bands has local peaks of 44 at 1.3 eV and 18 at 3.1 eV. For light polarised along c, the ε₂ of the transitions between bands is already over 1 at 0.3 eV, the lowest energy that is looked at, so no onset is given. A clear window, in which it stays under 1 just above the plasmon, is looked for only where the plasmon lies under 5 eV.", "At 633 nm, by axis, ε is 4.8 + 23i across c and −7.2 + 14i along c. Depending on the polarisation, it reflects 53% across c and 60% along c, a contrast of 7 points.", "Between 0.5 and 5 eV, a small sphere of it in water absorbs with its most prominent peak at 2.40 eV, where its cross-section for each volume is 20 μm² per μm³ and ε is −1.4 + 7.9i for the polarisation that absorbs most. By 5 eV that cross-section has risen further, to 91. The sphere's plasmon needs ε₁ near −3.5 and a small ε₂.", "From 0.50 eV to 0.81 eV the crystal is hyperbolic: ε₁ is negative for one polarisation and positive for another, and in both larger in size than ε₂. The loss matters least at 0.70 eV, where ε is 33 + 12i across c and −33 + 12i along c. Its lower end is set by the positive ε₁, and just beyond it ε is 17 + 17i across c. Its upper end is set by the negative ε₁, and just beyond it ε is −9.6 + 10i along c.", "The remaining notes are on the crystal's structure and ground state.", "Learned potentials relaxed some other structures of this formula and put them higher, and DFT didn't calculate them, so one may still be lower."]}, "run_times": {"this_property": ["Our DFT code, r²SCAN single point with independent-particle optics (9 atoms, 396 k-points, 72 empty bands): 69 min on 4 vCPUs (AMD EPYC)."]}}